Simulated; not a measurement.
{"formula": "Mg7Si8O22(O2)", "space_group": "C2/m", "property": "band gap under pressure", "method": {"name": "r²SCAN, from cells of slightly less and more volume with the shape and atoms relaxed, at 0 K", "program": "dft", "known_error": "In our tests of r²SCAN on nine mostly stiff crystals without moments, the gap's dE/d ln V was on average 1.0 eV from the measured one and its dE/dP 7 meV per GPa, though a soft crystal's error per GPa can be many times that."}, "notes": ["The remaining notes are on the crystal's structure and ground state.", "The gap in r²SCAN is typically 20 to 30% too narrow, by our tests."], "caution": "Some of these results are doubtful; see the notes after them.", "values": {"gap_slope_with_pressure_meV_per_GPa": -2.8, "gap_slope_with_log_volume_eV": 0.25, "least_direct_gap_slope_with_log_volume_eV": 0.25, "hydrostatic_bulk_modulus_GPa": 89.3}, "structure": {"cell": {"a": 9.611, "b": 18.12, "c": 5.268, "beta": 100.28}, "sites": [["Mg", "2a", 0, 0, 0], ["Mg", "4g", 0, 0.1799, 0], ["Mg", "4h", 0, 0.0999, 0.5], ["Mg", "4h", 0, 0.2638, 0.5], ["Si", "8j", 0.2062, 0.3288, 0.2451], ["Si", "8j", 0.2179, 0.4155, 0.7543], ["O", "4i", 0.0673, 0, 0.6089], ["O", "4i", 0.3351, 0, 0.2918], ["O", "8j", 0.1119, 0.0896, 0.1893], ["O", "8j", 0.1178, 0.254, 0.2207], ["O", "8j", 0.1221, 0.1786, 0.7038], ["O", "8j", 0.1526, 0.3654, 0.5018], ["O", "8j", 0.157, 0.3822, -0.0025]], "relaxed_in": "r²SCAN", "starting_structure": "a calculated one from the Alexandria database"}, "ground_state": {"method": "r²SCAN", "program": "dft", "energy_above_hull_meV_per_atom": 50, "band_gap_eV": 4.02, "magnetic_order": "none"}, "notes_on_the_results": {"notes": ["With 2% less and more volume (steps of 0.02 in ln V), and the shape and atoms relaxed, the pressure changes by +1.88 and −1.69 GPa, which is a bulk modulus of 89.3 GPa. Each 1% of volume changes a by 0.52%, b by 0.19% and c by 0.22%, and the angles too.", "The r²SCAN gap changes by −7 meV when squeezed and by +2 meV when stretched, so dE/d ln V is 0.25 eV and dE/dP is −2.8 meV per GPa. The two sides differ, so that slope is rough.", "The gap stays direct, so the least direct gap has nearly the same slope.", "A slope of under 1 eV in the volume is within the method's error, so even its sign is unsure."]}, "run_times": {"this_property": ["r²SCAN relaxation in a fixed cell, 7 runs (39 atoms, 105 k-points): from 29 s (2 steps) to 81 s (6 steps) on 16 vCPUs (AMD EPYC), summing to 5.8 min.", "r²SCAN single point with band energies, 3 runs (39 atoms, 24 k-points, bands at 55 k-points): 14 to 18 s each on 16 vCPUs (AMD EPYC), summing to 50 s.", "Together these used 1.8 vCPU-hours."]}}